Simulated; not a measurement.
{"formula": "Zr4Ir12B15", "space_group": "P-1", "property": "Bader charges", "method": {"name": "r²SCAN, with Bader's analysis of the density", "program": "our DFT code", "known_error": "In our tests on over 100 crystals, our DFT code's and VASP's mean charges of an element differed by 0.01 e in the median, and by about 0.3 e at most, in perchlorates, where our DFT code's match a calculation with all the electrons."}, "notes": ["Sites are numbered by element in the order of the structure's list, and are given only where an element's atoms differ by 0.05 e or more.", "A Bader charge is not an oxidation state: in a salt it's usually smaller, and in an alloy it also counts how the atoms share the space.", "Our own script averages the atoms' charges, and gives any maximum of the density on a bond between two like atoms of a non-metal or metalloid to those atoms.", "Electrons between the atoms, as in an electride, count as an atom's unless the density has a maximum there.", "The values leave out spin–orbit coupling."], "values": {"mean_charges_e": {"Zr": 1.89, "Ir": -0.67, "B": 0.03}, "charges_of_unlike_sites_e": {"B1": -0.09, "B2": -0.09, "B3": -0.1, "B4": 0.08, "B5": 0.07, "B6": 0.08, "B7": 0.07, "B8": 0.06, "B9": 0.04}, "mean_basin_volumes_Å3": {"Zr": 11.2, "Ir": 16.5, "B": 7.0}}, "structure": {"cell": {"a": 3.53, "b": 7.542, "c": 13.077, "alpha": 90.07, "beta": 90.02, "gamma": 90.03}, "sites": [["Zr", "2i", 0.2459, 0.9988, 0.6645], ["Zr", "2i", 0.2491, 0.5006, 0.1689], ["Ir", "2i", 0.23, 0.2098, 0.4647], ["Ir", "2i", 0.2365, 0.5905, 0.6634], ["Ir", "2i", 0.2403, 0.7009, 0.3717], ["Ir", "2i", 0.247, 0.2007, 0.8726], ["Ir", "2i", 0.2484, 0.0912, 0.1649], ["Ir", "2i", 0.2513, 0.7075, 0.9623], ["B", "1a", 0, 0, 0], ["B", "1d", 0.5, 0, 0], ["B", "1g", 0, 0.5, 0.5], ["B", "2i", 0.2494, 0.423, 0.9748], ["B", "2i", 0.2549, 0.7505, 0.7996], ["B", "2i", 0.2567, 0.8267, 0.2248], ["B", "2i", 0.2617, 0.3265, 0.722], ["B", "2i", 0.2653, 0.2529, 0.3039], ["B", "2i", 0.2744, 0.9203, 0.4755]], "relaxed_in": "r²SCAN", "starting_structure": "a calculated one from the Materials Project"}, "ground_state": {"method": "r²SCAN", "program": "our DFT code", "energy_above_hull_meV_per_atom": 0, "magnetic_order": "none"}, "run_times": {"this_property": ["Our DFT code, r²SCAN single point with Bader charges (31 atoms, 256 k-points): 80 s on 16 vCPUs (Intel Xeon)."]}}